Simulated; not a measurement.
{"formula": "Cd2RhF8", "space_group": "C2/m", "property": "a calculation that gave no result", "of": {"calculation": "magnetocrystalline anisotropy", "settings": {"functional": "r2SCAN", "self-consistent": false}}, "method": {"name": "magnetocrystalline anisotropy, for the crystal as relaxed in r²SCAN", "program": "dft"}, "notes": ["The remaining notes are on the crystal's structure and ground state.", "r²SCAN can choose the wrong magnetic order, or give one to a crystal that really has none."], "caution": "The crystal's structure or ground state is in some doubt; see the notes after the results.", "structure": {"cell": {"a": 9.403, "b": 7.197, "c": 4.488, "beta": 109.19}, "sites": [["Cd", "4i", 0.3441, 0, 0.6417], ["Rh", "2a", 0, 0, 0], ["F", "4i", 0.1226, 0, 0.7444], ["F", "4i", 0.4077, 0, 0.1929], ["F", "8j", 0.1372, 0.1819, 0.2601]], "relaxed_in": "r²SCAN", "starting_structure": "a calculated one from the Alexandria database"}, "ground_state": {"method": "r²SCAN", "program": "dft", "energy_above_hull_meV_per_atom": 9, "magnetic_order": "ferromagnetic", "kind_of_order_is_decided_in_this_method": false}, "notes_on_the_results": {"notes": ["The anisotropy is not settled, since second variation couldn't be solved, and self-consistent runs alone aren't made for an order of so low a symmetry. The finest k-mesh has 72 points, with a smearing of 0.05 eV.", "The remaining notes are on the crystal's structure and ground state.", "The magnetic order is undecided, since the lowest states are too close to rank with confidence.", "A distortion to a lower symmetry strains the crystal by up to 1.2% and shifts atoms by up to 0.06 Å, which is averaged out in the structure that is given.", "Without a U, the gap in r²SCAN of a compound with moments on an open d shell can be several times too narrow.", "The ground state leaves out spin–orbit coupling, which is strong on Rh, and can change or remove the moments, and with them the order and any gap."]}, "run_times": {"this_calculation": ["r²SCAN single point with force-theorem magnetic anisotropy, stopped by an error (22 atoms, 72 k-points, spin-polarised): 36 s on 16 vCPUs (AMD EPYC).", "r²SCAN single point (22 atoms, 72 k-points, spin-polarised): 29 s on 16 vCPUs (Intel Xeon).", "pymatgen, Ewald sums of magnetic dipoles: 1 s on 4 vCPUs (AMD EPYC).", "Together these used 17 vCPU-minutes."]}}